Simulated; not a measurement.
{"formula": "MgIr2Si2", "space_group": "I4/mmm", "property": "relaxed structure and formation energy", "method": {"name": "r²SCAN", "program": "our DFT code", "known_error": "On alloys and other crystals with few anions or none in our tests, it missed measured formation enthalpies by 0.05 eV per atom and volumes by 1.5% on average. Its competing phases and elements may have used any of our builds. Put on one zero, their energies agreed within 0.13 meV per atom in nine of ten, but about one magnetic run in fifty ended in another state."}, "notes": ["A learned potential took the relaxation's first steps, and DFT finished it. No distortion of lower symmetry was looked for, except any that an order of spins or orbitals brings, so the crystal may be unstable against one.", "The values with spin–orbit coupling rest on a further run, with no atom moved. All the others leave it out. In our tests on six compounds, our DFT code and VASP differed by 0.01 eV per atom on average in the coupling's effect on the formation energy.", "The hull is built from a list of measured and predicted phases of these elements, in the same method. Most of those were relaxed by a learned potential and then loosely by DFT, which in a few left the potential's cell as it was.", "In our tests the cohesive energies of 22 transition metals missed by 0.4 eV per atom on average, and a compound carries its elements' errors in proportion.", "The states at the Fermi level are averaged over about 0.1 eV.", "The formation energy is relative to hcp Mg, fcc Ir and diamond Si."], "structure": {"cell": {"a": 3.679, "c": 11.501}, "sites": [["Mg", "2a", 0, 0, 0], ["Ir", "4e", 0, 0, 0.3804], ["Si", "4d", 0, 0.5, 0.25]], "relaxed_in": "r²SCAN", "before_relaxation": {"source": "a calculated one from the Alexandria database", "space_group": "I4/mmm", "cell": {"a": 3.713, "c": 11.556}, "sites": [["Mg", "2a", 0, 0, 0], ["Ir", "4e", 0, 0, 0.3806], ["Si", "4d", 0, 0.5, 0.25]]}}, "values": {"formation_energy_eV_per_atom": -0.66, "energy_above_hull_meV_per_atom": 87, "cohesive_energy_eV_per_atom": 5.72, "band_gap_eV": 0.0, "states_at_fermi_level_per_eV_per_atom": 0.36, "unenhanced_sommerfeld_coefficient_mJ_per_K2_per_mol_of_atoms": 0.84, "density_g_per_cm3": 9.92, "volume_Å3_per_atom": 15.57, "magnetic_order": "none", "formation_energy_with_spin_orbit_eV_per_atom": -0.643, "band_gap_with_spin_orbit_eV": 0.0, "states_at_fermi_level_with_spin_orbit_per_eV_per_atom": 0.37, "dimensions_of_bonding": 3, "is_polar": false, "nearest_neighbours_Å": {"Ir–Si": 2.37, "Mg–Ir": 2.94}, "neighbours": {"Mg": "8 Ir at 2.94 Å [distorted cube]", "Ir": "4 Si at 2.37 Å, 1 Ir at 2.75 Å and 4 Mg at 2.94 Å", "Si": "4 Ir at 2.37 Å and 4 Si at 2.60 Å"}, "shortest_distances_of_other_pairs_Å": {"Mg–Si": 3.41, "Mg–Mg": 3.68}, "lowest_mixture_of_other_formulas": [{"formula": "MgIrSi", "space_group": "Pnma", "share_of_atoms": 0.6, "formation_energy_eV_per_atom": -0.757, "structure_is_from": "OQMD"}, {"formula": "IrSi", "space_group": "Pnma", "share_of_atoms": 0.4, "formation_energy_eV_per_atom": -0.731, "structure_is_from": "the Materials Project"}], "energy_above_that_mixture_meV_per_atom": 87}, "notes_on_the_results": {"notes": ["Another structure of this formula, one from Alexandria in space group P4/nmm, lies 59 meV per atom below the crystal. That structure has a formation energy of −0.719 eV per atom and 15.8 Å³ per atom, and is listed with 10 atoms in its primitive cell. On its own mesh of k-points, that structure's gap is zero in r²SCAN.", "No lower state came from starting with parallel spins."]}, "run_times": {"relaxation_and_ground_state": ["The learned potential PET-MAD, first guess at the structure, which DFT may not use (5 atoms): 10 s on 4 vCPUs (Intel Xeon).", "Our DFT code, r²SCAN single point, 5 runs (5 atoms): from 6 s (400 k-points, light settings) to 10 s (1,125 k-points) on 4 vCPUs (Intel Xeon), summing to 41 s.", "Our DFT code, r²SCAN relaxation, 2 runs (5 atoms, 5 steps): 13 s (512 k-points) and 18 s (1,125 k-points) on 4 vCPUs (Intel Xeon).", "Our DFT code, r²SCAN single point with band energies (5 atoms, 576 k-points, bands at 256 k-points): 15 s on 4 vCPUs (Intel Xeon).", "Our DFT code, r²SCAN single point with density of states (5 atoms, 243 k-points, 1,944-point k-mesh for the density of states): 13 s on 4 vCPUs (Intel Xeon).", "Our DFT code, r²SCAN+SOC single point with density of states (5 atoms, 243 k-points, 1,944-point k-mesh for the density of states): 5 s on 16 vCPUs (AMD EPYC).", "Together these used 8.7 vCPU-minutes."]}}